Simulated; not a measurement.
{"series": "Ni(PF3)* → Ni* + PF3* on δ-Ni₂Si(100)", "what_changes": "the layer that covers the face", "about": "These values are gathered from the members' own records, and the series may have further members that aren't given here. A pair of members is compared in the methods that have both. The methods disagree on it if two put it in opposite orders, each by more than any stated margin, and it's otherwise too close to tell if one is within that margin. Signs are counted likewise. A percentage is null where the mean size is within the margin. Agreement between methods doesn't show that they're right.", "quantities": [{"quantity": "the top above the reactants, in eV", "methods_and_checks": ["Plane-wave PAW DFT. rev-vdW-DF2 made the structures and vibrations, from starts that learned potentials proposed, and r²SCAN+rVV10, optB88-vdW and RPBE are single points on those structures. optB88-vdW is close kin to rev-vdW-DF2, so their agreement shows little. RPBE has no dispersion, so it binds large fragments too weakly, to the slab and to each other. A star marks what is adsorbed. Energies are electronic, with no zero-point energy unless they say so. PET-MAD ran with D3 dispersion. A covered cell keeps its whole layer, and no barrier to getting through that is counted. Against 15 barriers of small molecules on Ru, Rh, Ir and NiAl, derived from measurements (three are those of functionals that match molecular beams, one of them RPBE), the mean absolute error was 0.41 eV (46% of the mean size) in rev-vdW-DF2, 0.50 (55%) in r²SCAN+rVV10, 0.35 (39%) in optB88-vdW and 0.16 (18%) in RPBE. On average rev-vdW-DF2 put the 7 from the gas 0.56 eV (77%) too low, the 5 splittings on the surface 0.29 eV (31%) too low and the 3 recombinations 0.28 eV (22%) too high. In rev-vdW-DF2, 29 differences between them of over 0.2 eV (0.87 on average) were 58% off, and 86% had the right sign. So rev-vdW-DF2 missed our pass mark (0.2 eV and 25%, with differences under 50% off and 85% right in sign). RPBE met it. Trends between faces are barely tested. No measured case had a halogen, a precursor or a large ligand, or was on Mo or a silicide. That check is of clean faces. Among spectators only two values were checked, water's binding among O on Ru and CO's barrier to burning among O on Rh (with 0.44 of a layer, against the measured 0.5), and the mean absolute error was 0.18 eV (20% of the mean size) in rev-vdW-DF2, 0.33 (37%) in r²SCAN+rVV10, 0.18 (21%) in optB88-vdW and 0.27 (30%) in RPBE. These are too few for a pass."], "members": [{"member": "none", "note": "The Ni–P distance is already 3.00 Å in the minimum before this saddle, which is past what counts as a bond.", "rev-vdW-DF2": 0.66, "r²SCAN+rVV10": 0.66, "optB88-vdW": 0.73, "RPBE": 0.79}, {"member": "PF3*, 2 in the cell, or 1.9 a nm²", "rev-vdW-DF2": 0.87, "r²SCAN+rVV10": 0.83, "optB88-vdW": 0.91, "RPBE": 1.02}, {"member": "SiCl*, 9 in the cell, or 8.6 a nm²", "note": "Its own record lists doubts. ", "rev-vdW-DF2": 0.31, "r²SCAN+rVV10": 0.48, "optB88-vdW": 0.26, "RPBE": 0.11}, {"member": "Si*, 16 in the cell, or 15.3 a nm²", "rev-vdW-DF2": 1.07, "r²SCAN+rVV10": 1.22, "optB88-vdW": 1.19, "RPBE": 1.16}], "agreement": {"margin": 0.05, "all methods but RPBE": {"on_each_member's_sign": {"agree": 4, "disagree": 0}, "on_each_pair's_order": {"agree": 6, "disagree": 0}}, "all methods": {"on_each_member's_sign": {"agree": 4, "disagree": 0}, "on_each_pair's_order": {"agree": 6, "disagree": 0}}, "r²SCAN+rVV10 against rev-vdW-DF2": {"on_each_member's_sign": {"agree": 4, "disagree": 0}, "on_each_pair's_order": {"agree": 6, "disagree": 0}, "mean_difference": 0.07, "mean_absolute_difference_as_percent_of_the_mean_size": 12.4, "mean_absolute_difference_in_changes_between_members_as_percent_of_their_mean_size": 31.3}, "optB88-vdW against rev-vdW-DF2": {"on_each_member's_sign": {"agree": 4, "disagree": 0}, "on_each_pair's_order": {"agree": 6, "disagree": 0}, "mean_difference": 0.045, "mean_absolute_difference_as_percent_of_the_mean_size": 9.6, "mean_absolute_difference_in_changes_between_members_as_percent_of_their_mean_size": 21.7}, "RPBE against rev-vdW-DF2": {"on_each_member's_sign": {"agree": 4, "disagree": 0}, "on_each_pair's_order": {"agree": 6, "disagree": 0}, "mean_difference": 0.0425, "mean_absolute_difference_as_percent_of_the_mean_size": 19.6, "mean_absolute_difference_in_changes_between_members_as_percent_of_their_mean_size": 43.8}}}]}